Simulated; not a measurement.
{"formula": "Y3ScFe8", "space_group": "R3m", "property": "electric field gradients and quadrupole couplings", "method": {"name": "r²SCAN", "program": "dft", "known_error": "In our tests on 74 crystals, none a known magnet or with a U, 83 quadrupole couplings lay typically 10% from the measured ones, but small ones can be far off, and in four salts with nearly degenerate d orbitals Fe's Mössbauer splittings were mostly 1.6 to 3 times too large."}, "notes": ["The gradients are for atoms at rest. Vzz is the tensor's principal value of largest size. A coupling is the size of eQVzz/h, for the isotope's tabulated quadrupole moment Q (Stone, IAEA, INDC(NDS)-0833, 2021). A site's number counts its element's sites in the structure's order.", "The gradients are those of the magnetic state, whose order, uneven filling of the orbitals or slight distortion can give a site a gradient or an asymmetry that the structure's symmetry forbids. Where it makes a site's atoms differ, the largest is given. An NQR line leaves out the hyperfine field of that order, which would split it.", "The remaining notes are on the crystal's structure and ground state.", "r²SCAN puts the magnetic metals Cr, Fe and Co too low in energy beside many of their compounds, so one that has been made can seem unstable, most of all where that element is among its competing phases.", "r²SCAN can give a metal moments that are too large, or that the real one lacks, and can choose the wrong order."], "values": {"sites": {"Y1": {"Vzz_1e21_V_per_m2": 1.19, "asymmetry": 0.0}, "Y2": {"Vzz_1e21_V_per_m2": -1.86, "asymmetry": 0.0}, "Y3": {"Vzz_1e21_V_per_m2": -2.75, "asymmetry": 0.0}, "Sc": {"Vzz_1e21_V_per_m2": -0.13, "asymmetry": 0.0, "Vzz_axis": "along c (towards a neighbouring Y)", "isotope": "45Sc", "quadrupole_coupling_size_MHz": 0.697, "highest_NQR_line_MHz": 0.149}, "Fe1": {"Vzz_1e21_V_per_m2": -5.5, "asymmetry": 0.0}, "Fe2": {"Vzz_1e21_V_per_m2": -5.54, "asymmetry": 0.0}, "Fe3": {"Vzz_1e21_V_per_m2": -5.41, "asymmetry": 0.06}, "Fe4": {"Vzz_1e21_V_per_m2": -5.64, "asymmetry": 0.04}}}, "structure": {"cell": {"a": 5.145, "c": 25.289}, "sites": [["Y", "3a", 0, 0, 0], ["Y", "3a", 0, 0, 0.1259], ["Y", "3a", 0, 0, 0.5023], ["Sc", "3a", 0, 0, 0.6261], ["Fe", "3a", 0, 0, 0.3133], ["Fe", "3a", 0, 0, 0.8139], ["Fe", "9b", 0.1659, 0.8341, 0.8985], ["Fe", "9b", 0.1681, 0.8319, 0.3952]], "relaxed_in": "r²SCAN", "starting_structure": "a calculated one from the Alexandria database"}, "ground_state": {"method": "r²SCAN", "program": "dft", "energy_above_hull_meV_per_atom": 51, "magnetic_order": "ferrimagnetic"}, "notes_on_the_results": {"notes": ["At Y1, Y2, Y3, Fe1, Fe2, Fe3 and Fe4, a coarser mesh of k-points may change the gradient by up to a quarter, or by 0.04 × 10²¹ V/m² where it is small."]}, "run_times": {"this_property": ["r²SCAN single point with electric field gradients, 2 runs (12 atoms, spin-polarised): 35 s (500 k-points) and 67 s (1,323 k-points) on 16 vCPUs (AMD EPYC)."]}}